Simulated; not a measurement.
{"formula": "IrSbTe", "space_group": "P2_13", "property": "point defect", "of": {"defect": "interstitial H"}, "method": {"name": "HSE06 supercell at one k-point, with the atoms held where r²SCAN left them after a search in PBEsol, and corrected for its size", "program": "VASP 6.6.1, with our DFT code for the band gap and the permittivities, and pydefect 0.10.1 for the correction", "known_error": "Hydrogen's levels were 0.09 eV from measured ones on average in eight semiconductors."}, "notes": ["This method can miss carriers that trap themselves on low-spin Co in its oxides, so it may miss one on Ir here, and a shallow level may in truth be deep.", "Only its likeliest places were calculated, so a lower one may have been missed. Only the nearest neighbours are listed, so longer bonds may be left out.", "A shallow level's depth isn't the hybrid's own, since the model takes its mass and permittivity from the study in r²SCAN."], "caution": "Some of these results are doubtful; see the notes after them.", "values": {"host_band_gap_eV": 1.26, "stable_charges": [1, 0], "transition_levels": [{"charges": "+1/0", "above_valence_band_eV": 1.23, "below_conduction_band_eV": 0.03, "kind": "shallow donor"}]}, "structure": {"cell": {"a": 6.448}, "sites": [["Ir", "4a", 0.0021, 0.0021, 0.0021], ["Sb", "4a", 0.6268, 0.6268, 0.6268], ["Te", "4a", 0.3749, 0.3749, 0.3749]], "relaxed_in": "r²SCAN", "starting_structure": "a calculated one from the Materials Project"}, "ground_state": {"method": "r²SCAN", "program": "our DFT code", "energy_above_hull_meV_per_atom": 0, "magnetic_order": "none"}, "notes_on_the_results": {"notes": ["Charges from +1 to −1 were calculated, in a supercell of 48 atoms whose images lie 11.2 Å apart. There, at one mean-value k-point, away from Γ, VASP relaxed 13 defect structures with PBEsol, and then, with r²SCAN, the best at each charge that the defect held. A relaxation stops, often at its first step in the second functional, once it is predicted to gain under 4 meV more in the first or 8 meV in the second, and that gain is counted. One that runs out of steps may have up to 50 meV left. The size correction (after Kumagai and Oba) uses a static permittivity of 23.", "VASP then ran HSE06 on four of the defect's structures and on the perfect cell, with the atoms held. Those are the states that were stable in r²SCAN or might become so, and the hybrid hasn't tested any other charge. The valence-band top is the perfect cell's highest level, moved by r²SCAN's step from its k-point to the true top, and the gap of 1.3 eV is HSE06's by our DFT code. These values leave out spin–orbit coupling, which narrows the ground state's gap by 0.03 eV.", "As the Fermi level rises through the gap, the defect's charge goes from +1 to 0. (+1/0) is shallow: no deeper state of its electron was found, and a hydrogen-like model with a calculated band mass of 1.1 free-electron masses binds it by roughly 0.028 eV. No negative state was found to be stable in the gap (though −1 misses by only 0.01 eV).", "Counting from the valence-band top, the study from r²SCAN's energies, in the same gap, has (+1/0) shallow, about 0.028 eV from the conduction-band bottom by a hydrogen-like model.", "At a charge of +1, it has 1 Ir at 1.59 Å.", "These further numbers aren't settled. Another state at a charge of 0 isn't counted, since some of the charge is in a band. If it is counted, then by HSE06's own states, at +1, 0 and −1, the metastable (+1/0) lies 0.00 eV below the conduction-band bottom. The energy of so spread an electron depends on the cell. At its one k-point, the perfect crystal's lowest empty level lies 0.24 eV above the conduction-band bottom, and the electron gains up to 0.12 eV by exchange with itself.", "Another form of this crystal is 4 meV per atom lower, so this one may be unstable to a distortion that this supercell can't hold.", "The remaining notes are on the crystal's structure and ground state.", "Without spin–orbit coupling, a narrow gap in r²SCAN of a compound of Sb, Te, Hg or Tl can be too wide as well as too narrow."]}, "run_times": {"this_property": ["Our DFT code, r²SCAN single point (12 atoms, 32 k-points): 9 s on 4 vCPUs (AMD EPYC).", "Our DFT code, HSE06 single point with band energies (12 atoms, 54 k-points, bands at 3 k-points): 92 s on 16 vCPUs (AMD EPYC).", "Our DFT code, r²SCAN single point with band energies (12 atoms, 5×5×5 k-mesh, bands at 4 k-points): 13 s on 4 vCPUs (AMD EPYC).", "Our DFT code, r²SCAN DFPT Γ-point phonons, permittivity and Born charges with their ground state (12 atoms, 5×5×5 k-mesh, further k-points of its own for the field's response): 53 s on 16 vCPUs (AMD EPYC).", "pydefect, finite-size charge corrections, 15 runs: 2 to 3 s each on 4 vCPUs, summing to 40 s.", "Its runs, timed or not, include those on the perfect crystal, and the semilocal search for the defect's structures."]}}